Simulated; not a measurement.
{"formula": "HgCd3O4", "space_group": "Pmn2_1", "property": "relaxed structure and formation energy", "method": {"name": "r²SCAN", "program": "dft", "known_error": "On oxides and halides in our tests, it missed measured formation enthalpies by 0.07 eV per atom and volumes by 1% on average. Its competing phases and elements may have used one too. Put on one zero, their energies agreed within 0.13 meV per atom in nine of ten, but about one magnetic run in fifty ended in another state."}, "notes": ["A learned potential took the relaxation's first steps, and DFT finished it. No distortion of lower symmetry was looked for, except any that an order of spins or orbitals brings, so the crystal may be unstable against one.", "The values with spin–orbit coupling rest on a further run, with no atom moved. All the others leave it out.", "The hull is built from a list of measured and predicted phases of these elements, in the same method. Most of those were relaxed by a learned potential and then loosely by DFT, which in a few left the potential's cell as it was.", "A label such as Cd1 counts that element's sites, in the structure's order.", "The formation energy is relative to solid Hg, hcp Cd and O₂ molecules.", "Our list of phases has no other structure of this formula, so none was compared."], "caution": "Some of these results are doubtful; see the notes after them.", "values": {"formation_energy_eV_per_atom": -0.942, "energy_above_hull_meV_per_atom": 113, "cohesive_energy_eV_per_atom": 2.82, "band_gap_eV": 0.0, "states_at_fermi_level_per_eV_per_atom": 0.008, "unenhanced_sommerfeld_coefficient_mJ_per_K2_per_mol_of_atoms": 0.019, "density_g_per_cm3": 7.53, "volume_Å3_per_atom": 16.59, "magnetic_order": "none", "formation_energy_with_spin_orbit_eV_per_atom": -0.94, "band_gap_with_spin_orbit_eV": 0.0, "states_at_fermi_level_with_spin_orbit_per_eV_per_atom": 0.003, "dimensions_of_bonding": 3, "is_polar": true, "nearest_neighbours_Å": {"Cd–O": 2.18, "Hg–O": 2.25}, "neighbours": {"Hg": "4 O (2 at 2.25, 1 at 2.26 and 1 at 2.33 Å) [HgO₄ tetrahedron, angles 104 to 114°]", "Cd1": "4 O (1 at 2.18, 2 at 2.19 and 1 at 2.22 Å) [CdO₄ tetrahedron, angles 105 to 115°]", "Cd2": "4 O (3 at 2.19 and 1 at 2.22 Å) [CdO₄ tetrahedron, angles 105 to 115°]", "O1": "3 Cd (1 at 2.18 and 2 at 2.19 Å) and 1 Hg at 2.33 Å", "O2": "3 Cd (2 at 2.19 and 1 at 2.22 Å) and 1 Hg at 2.26 Å", "O3": "3 Cd (2 at 2.19 and 1 at 2.22 Å) and 1 Hg at 2.25 Å"}, "shortest_distances_of_other_pairs_Å": {"Hg–Cd": 3.5, "Cd–Cd": 3.54}, "lowest_mixture_of_other_formulas": [{"formula": "CdO", "space_group": "Fm-3m", "share_of_atoms": 0.5, "formation_energy_eV_per_atom": -1.257, "structure_is_from": "the Materials Project"}, {"formula": "HgCdO2", "space_group": "C2/m", "share_of_atoms": 0.5, "formation_energy_eV_per_atom": -0.853, "structure_is_from": "the Materials Project"}], "energy_above_that_mixture_meV_per_atom": 113}, "structure": {"cell": {"a": 7.36, "b": 6.37, "c": 5.66}, "sites": [["Hg", "2a", 0, 0.1674, 0], ["Cd", "2a", 0, 0.835, 0.4926], ["Cd", "4b", 0.2489, 0.3326, 0.4929], ["O", "2a", 0, 0.1661, 0.589], ["O", "2a", 0, 0.8243, 0.1002], ["O", "4b", 0.2434, 0.6626, 0.6007]], "relaxed_in": "r²SCAN", "before_relaxation": {"source": "a calculated one from the Alexandria database", "space_group": "Pmn2_1", "cell": {"a": 7.427, "b": 6.431, "c": 5.858}, "sites": [["Hg", "2a", 0, 0.1672, 0], ["Cd", "2a", 0, 0.8342, 0.4951], ["Cd", "4b", 0.2492, 0.3329, 0.4955], ["O", "2a", 0, 0.1658, 0.5996], ["O", "2a", 0, 0.824, 0.1119], ["O", "4b", 0.2433, 0.6625, 0.6124]]}}, "notes_on_the_results": {"notes": ["The states at the Fermi level are averaged over about 0.1 eV. The mesh of k-points doesn't resolve so few, so they and the Sommerfeld coefficient are only rough.", "Through its 4 O, Hg shares corners with 12 Cd. Through its 4 O, each Cd shares corners with 4 Hg and 8 Cd (Cd–O–Cd 107 to 115°).", "No lower state came from starting with parallel spins.", "Any gap is under 0.05 eV, as the valence and conduction bands touch or nearly do. They are at most 0.01 eV apart.", "With spin–orbit coupling any gap is at most 0.02 eV.", "Its bands, in r²SCAN, touch or overlap only slightly, and that functional can close a real gap."]}, "run_times": {"relaxation_and_ground_state": ["The learned potential PET-MAD, first guess at the structure, which DFT may not use (16 atoms): 11 s on 4 vCPUs (AMD EPYC).", "r²SCAN single point, 5 runs (16 atoms): from 11 s (72 k-points, light settings) to 50 s (336 k-points) on 4 vCPUs, summing to 2.4 min.", "r²SCAN relaxation (16 atoms, 160 k-points, 6 steps): 1.8 min on 4 vCPUs (Intel Xeon 6975P-C).", "r²SCAN single point with band energies, 4 runs (16 atoms, 160 k-points): from 31 s (bands at 7 k-points) to 2.6 min (bands at 492 k-points) on 4 vCPUs, summing to 4.8 min.", "r²SCAN single point with density of states (16 atoms, 90 k-points, 720-point k-mesh for the density of states): 4.8 min on 4 vCPUs (AMD EPYC 7R43).", "r²SCAN+SOC single point with density of states (16 atoms, 90 k-points, 720-point k-mesh for the density of states): 14 s on one H100 GPU.", "r²SCAN+SOC single point with band energies (16 atoms, 90 k-points, bands at 16 k-points): 4 s on one H100 GPU.", "r²SCAN+SOC single point with band energies (16 atoms, 90 k-points, with a search for the band edges over many further k-points): 59 s on 16 vCPUs (AMD EPYC).", "Together these used 72 vCPU-minutes and 17 s of an H100."]}}